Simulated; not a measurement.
{"material": "amorphous Al₀.₅Ca₀.₅O₀.₇₆N₀.₃₃ on 4H-SiC", "family": "amorphous insulators on GaN and silicon carbide", "design": {"channel": "4H-SiC", "host": "Al", "guest": "Ca", "share": 0.5, "nitrogen": 0.3}, "what": "one periodic stack of amorphous Al₀.₅Ca₀.₅O₀.₇₆N₀.₃₃ and 4H-SiC(0001), with two interfaces", "formula": "Al28Ca28C120H24N22O49Si120", "method": "Quenched from the melt with the learned potential PET-MAD, and partly relaxed in r²SCAN with the channel's inner planes held. The barriers use this stack's line-up, HSE06 edges for the channel, and dielectric-dependent PBE0 edges for the vibrating glass. The channel is two mirrored halves, whose backs are capped with hydrogen and face each other across a gap.", "check_against_measurements": {"summary": "Barriers for holes were compared with 18 photoemission values from three groups, mostly of simple oxides on GaN. A change of insulator within one group's values was 0.63 eV off, against 1.03 eV for predicting no change, but among the metal oxides alone it was hardly better than predicting no change. Barriers for electrons failed the same check (1.6 eV off, no better than no change), and oxynitrides, the interface's own dipole and the other properties are unchecked.", "properties": {"barrier for holes": {"bar": "missed, with an error in a change of 0.63 eV, where 0.5 was allowed and predicting no change gives 1.03", "least_change_taken_as_resolved": "0.65 eV"}}, "failed": {"barrier for electrons": "an error in a change of 1.63 eV, against a bar of 0.50 and 1.60 for predicting no change"}}, "known_limit": "Against 12 measured cases on GaN and SiC, ten of this method's conduction edges were within about 0.8 eV, as often high as low. MgO's was about 3 eV too low, and that of an oxide of Al and Ti 1.5 eV too high. So a change in the barrier for electrons between insulators was no better than predicting none.", "caveats": ["By our own rule, a cell is partly crystallised if its cations' strongest Bragg peak is over half a perfect crystal's. Glassy ones have 0.15 to 0.4 of it, and some lie between.", "The hybrid's gaps of these glasses can miss those of real films by about 2 eV either way. Silica's is 9.9 eV against a measured 8.9 (Afanas'ev and Stesmans, 2000), and MgO's barriers on GaN are 2.3 eV for holes and 0.1 for electrons, against a measured 1.2 and 2.8 (Supardan and colleagues, 2019)."], "against_photoemission": "This very pair wasn't compared. In the check's Al₂O₃ on 4H-SiC, the insulator's conduction edge over the channel's valence edge is 0.82 eV below one group's measured value, and the barrier for holes is 0.71 eV above one group's measured value. In the check's Al₂Hf₂O₇ on 4H-SiC, the insulator's conduction edge over the channel's valence edge is 0.24 eV below one group's measured value, and the barrier for holes is 1.01 eV above one group's measured value. Nitrogen moves the valence edge, and this design may miss by another amount.", "quench_ps": 13.8, "partly_crystallised": false, "strongest_bragg_peak_of_the_cations": 0.172, "barriers_ev": {"electrons": 1.365, "holes": -0.155}, "r2scan_gap_at_one_k_point_ev": 0.015, "largest_force_left_ev_angstrom": 0.085, "structure_from_learned_potential": {"lattice_angstrom": [[9.228, 5.328, 0.0], [-9.228, 5.328, 0.0], [0.0, 0.0, 47.448]], "sites_fractional": [["Si", 0.0021, 0.5106, 0.5772], ["Si", 0.1703, 0.8388, 0.5765], ["Si", 0.0026, 0.0141, 0.5774], ["Si", 0.1705, 0.344, 0.5799], ["Si", 0.3384, 0.6749, 0.5778], ["Si", 0.332, 0.1696, 0.5758], ["Si", 0.4977, 0.5051, 0.5759], ["Si", 0.6702, 0.8452, 0.5784], ["Si", 0.5031, 0.0047, 0.5792], ["Si", 0.6668, 0.3388, 0.5805], ["Si", 0.8225, 0.6663, 0.5768], ["Si", 0.8379, 0.1765, 0.5786], ["C", 0.1704, 0.6719, 0.5641], ["C", 0.3373, 0.0052, 0.564], ["C", 0.1689, 0.176, 0.564], ["C", 0.3336, 0.5066, 0.5641], ["C", 0.5019, 0.8403, 0.5643], ["C", 0.5015, 0.3388, 0.5641], ["C", 0.663, 0.673, 0.5637], ["C", 0.8354, 0.0095, 0.5641], ["C", 0.6685, 0.1727, 0.5659], ["C", 0.8323, 0.5044, 0.5647], ["C", 0.9963, 0.8375, 0.5655], ["C", 0.0027, 0.3416, 0.5648], ["Si", 0.1675, 0.6676, 0.5244], ["Si", 0.334, 0.0002, 0.5244], ["Si", 0.1668, 0.1689, 0.5245], ["Si", 0.3329, 0.5007, 0.5245], ["Si", 0.5004, 0.8346, 0.5247], ["Si", 0.5007, 0.3342, 0.5245], ["Si", 0.6659, 0.6678, 0.5242], ["Si", 0.8335, 0.0019, 0.5246], ["Si", 0.6669, 0.1677, 0.5254], ["Si", 0.8326, 0.5, 0.5248], ["Si", 0.9998, 0.8339, 0.5249], ["Si", 0.0005, 0.3343, 0.525], ["C", 0.1667, 0.5, 0.5113], ["C", 0.3333, 0.8333, 0.5113], ["C", 0.1667, 1.0, 0.5113], ["C", 0.3333, 0.3333, 0.5113], ["C", 0.5, 0.6667, 0.5113], ["C", 0.5, 0.1667, 0.5113], ["C", 0.6667, 0.5, 0.5113], ["C", 0.8333, 0.8333, 0.5113], ["C", 0.6667, 1.0, 0.5113], ["C", 0.8333, 0.3333, 0.5113], ["C", 0.0, 0.6667, 0.5113], ["C", 0.0, 0.1667, 0.5113], ["Si", 0.1667, 0.5, 0.4714], ["Si", 0.3333, 0.8333, 0.4714], ["Si", 0.1667, 1.0, 0.4714], ["Si", 0.3333, 0.3333, 0.4714], ["Si", 0.5, 0.6667, 0.4714], ["Si", 0.5, 0.1667, 0.4714], ["Si", 0.6667, 0.5, 0.4714], ["Si", 0.8333, 0.8333, 0.4714], ["Si", 0.6667, 1.0, 0.4714], ["Si", 0.8333, 0.3333, 0.4714], ["Si", 0.0, 0.6667, 0.4714], ["Si", 0.0, 0.1667, 0.4714], ["C", 0.1667, 0.6667, 0.4581], ["C", 0.3333, 0.0, 0.4581], ["C", 0.1667, 0.1667, 0.4581], ["C", 0.3333, 0.5, 0.4581], ["C", 0.5, 0.8333, 0.4581], ["C", 0.5, 0.3333, 0.4581], ["C", 0.6667, 0.6667, 0.4581], ["C", 0.8333, 0.0, 0.4581], ["C", 0.6667, 0.1667, 0.4581], ["C", 0.8333, 0.5, 0.4581], ["C", 0.0, 0.8333, 0.4581], ["C", 0.0, 0.3333, 0.4581], ["Si", 0.1667, 0.6667, 0.4184], ["Si", 0.3333, 0.0, 0.4184], ["Si", 0.1667, 0.1667, 0.4184], ["Si", 0.3333, 0.5, 0.4184], ["Si", 0.5, 0.8333, 0.4184], ["Si", 0.5, 0.3333, 0.4184], ["Si", 0.6667, 0.6667, 0.4184], ["Si", 0.8333, 0.0, 0.4184], ["Si", 0.6667, 0.1667, 0.4184], ["Si", 0.8333, 0.5, 0.4184], ["Si", 0.0, 0.8333, 0.4184], ["Si", 0.0, 0.3333, 0.4184], ["C", 1.0, 0.5, 0.4052], ["C", 0.1667, 0.8333, 0.4052], ["C", 0.0, 0.0, 0.4052], ["C", 0.1667, 0.3333, 0.4052], ["C", 0.3333, 0.6667, 0.4052], ["C", 0.3333, 0.1667, 0.4052], ["C", 0.5, 0.5, 0.4052], ["C", 0.6667, 0.8333, 0.4052], ["C", 0.5, 1.0, 0.4052], ["C", 0.6667, 0.3333, 0.4052], ["C", 0.8333, 0.6667, 0.4052], ["C", 0.8333, 0.1667, 0.4052], ["Si", 1.0, 0.5, 0.3653], ["Si", 0.1667, 0.8333, 0.3653], ["Si", 0.0, 0.0, 0.3653], ["Si", 0.1667, 0.3333, 0.3653], ["Si", 0.3333, 0.6667, 0.3653], ["Si", 0.3333, 0.1667, 0.3653], ["Si", 0.5, 0.5, 0.3653], ["Si", 0.6667, 0.8333, 0.3653], ["Si", 0.5, 1.0, 0.3653], ["Si", 0.6667, 0.3333, 0.3653], ["Si", 0.8333, 0.6667, 0.3653], ["Si", 0.8333, 0.1667, 0.3653], ["C", 0.1667, 0.6667, 0.352], ["C", 0.3333, 0.0, 0.352], ["C", 0.1667, 0.1667, 0.352], ["C", 0.3333, 0.5, 0.352], ["C", 0.5, 0.8333, 0.352], ["C", 0.5, 0.3333, 0.352], ["C", 0.6667, 0.6667, 0.352], ["C", 0.8333, 0.0, 0.352], ["C", 0.6667, 0.1667, 0.352], ["C", 0.8333, 0.5, 0.352], ["C", 0.0, 0.8333, 0.352], ["C", 0.0, 0.3333, 0.352], ["H", 0.1667, 0.6667, 0.3295], ["H", 0.3333, 0.0, 0.3295], ["H", 0.1667, 0.1667, 0.3295], ["H", 0.3333, 0.5, 0.3295], ["H", 0.5, 0.8333, 0.3295], ["H", 0.5, 0.3333, 0.3295], ["H", 0.6667, 0.6667, 0.3295], ["H", 0.8333, 0.0, 0.3295], ["H", 0.6667, 0.1667, 0.3295], ["H", 0.8333, 0.5, 0.3295], ["H", 0.0, 0.8333, 0.3295], ["H", 0.0, 0.3333, 0.3295], ["Si", 0.9976, 0.4968, 0.0001], ["Si", 0.1649, 0.8372, 0.9983], ["Si", 0.9992, 0.0014, 0.0014], ["Si", 0.1666, 0.3363, 0.9998], ["Si", 0.3361, 0.6699, 0.9989], ["Si", 0.3342, 0.1648, 0.9998], ["Si", 0.4977, 0.4989, 0.9985], ["Si", 0.6685, 0.8331, 0.0029], ["Si", 0.5003, 0.0036, 0.9981], ["Si", 0.6673, 0.3385, 0.9985], ["Si", 0.8305, 0.669, 0.9996], ["Si", 0.8314, 0.1664, 0.0003], ["C", 0.1661, 0.6671, 0.0112], ["C", 0.3327, 0.9986, 0.0131], ["C", 0.1689, 0.17, 0.0128], ["C", 0.3338, 0.5026, 0.0124], ["C", 0.5003, 0.8363, 0.013], ["C", 0.4995, 0.3345, 0.0127], ["C", 0.6631, 0.6643, 0.0139], ["C", 0.8332, 0.0018, 0.0142], ["C", 0.6658, 0.1698, 0.0125], ["C", 0.8347, 0.5023, 0.0128], ["C", 0.9994, 0.8343, 0.0134], ["C", 0.9993, 0.3335, 0.0137], ["Si", 0.1666, 0.6669, 0.0523], ["Si", 0.3334, 0.9997, 0.0527], ["Si", 0.1669, 0.1668, 0.0529], ["Si", 0.3338, 0.5007, 0.0526], ["Si", 0.4995, 0.834, 0.053], ["Si", 0.5001, 0.3336, 0.0526], ["Si", 0.6657, 0.6654, 0.0533], ["Si", 0.8338, 0.0004, 0.0537], ["Si", 0.666, 0.1674, 0.0525], ["Si", 0.8334, 0.5001, 0.0528], ["Si", 0.0001, 0.8338, 0.053], ["Si", 0.9998, 0.3337, 0.0532], ["C", 0.1667, 0.5, 0.0662], ["C", 0.3333, 0.8333, 0.0662], ["C", 0.1667, 1.0, 0.0662], ["C", 0.3333, 0.3333, 0.0662], ["C", 0.5, 0.6667, 0.0662], ["C", 0.5, 0.1667, 0.0662], ["C", 0.6667, 0.5, 0.0662], ["C", 0.8333, 0.8333, 0.0662], ["C", 0.6667, 1.0, 0.0662], ["C", 0.8333, 0.3333, 0.0662], ["C", 0.0, 0.6667, 0.0662], ["C", 0.0, 0.1667, 0.0662], ["Si", 0.1667, 0.5, 0.1061], ["Si", 0.3333, 0.8333, 0.1061], ["Si", 0.1667, 1.0, 0.1061], ["Si", 0.3333, 0.3333, 0.1061], ["Si", 0.5, 0.6667, 0.1061], ["Si", 0.5, 0.1667, 0.1061], ["Si", 0.6667, 0.5, 0.1061], ["Si", 0.8333, 0.8333, 0.1061], ["Si", 0.6667, 1.0, 0.1061], ["Si", 0.8333, 0.3333, 0.1061], ["Si", 0.0, 0.6667, 0.1061], ["Si", 0.0, 0.1667, 0.1061], ["C", 0.1667, 0.6667, 0.1194], ["C", 0.3333, 0.0, 0.1194], ["C", 0.1667, 0.1667, 0.1194], ["C", 0.3333, 0.5, 0.1194], ["C", 0.5, 0.8333, 0.1194], ["C", 0.5, 0.3333, 0.1194], ["C", 0.6667, 0.6667, 0.1194], ["C", 0.8333, 0.0, 0.1194], ["C", 0.6667, 0.1667, 0.1194], ["C", 0.8333, 0.5, 0.1194], ["C", 0.0, 0.8333, 0.1194], ["C", 0.0, 0.3333, 0.1194], ["Si", 0.1667, 0.6667, 0.1592], ["Si", 0.3333, 0.0, 0.1592], ["Si", 0.1667, 0.1667, 0.1592], ["Si", 0.3333, 0.5, 0.1592], ["Si", 0.5, 0.8333, 0.1592], ["Si", 0.5, 0.3333, 0.1592], ["Si", 0.6667, 0.6667, 0.1592], ["Si", 0.8333, 0.0, 0.1592], ["Si", 0.6667, 0.1667, 0.1592], ["Si", 0.8333, 0.5, 0.1592], ["Si", 0.0, 0.8333, 0.1592], ["Si", 0.0, 0.3333, 0.1592], ["C", 1.0, 0.5, 0.1723], ["C", 0.1667, 0.8333, 0.1723], ["C", 0.0, 0.0, 0.1723], ["C", 0.1667, 0.3333, 0.1723], ["C", 0.3333, 0.6667, 0.1723], ["C", 0.3333, 0.1667, 0.1723], ["C", 0.5, 0.5, 0.1723], ["C", 0.6667, 0.8333, 0.1723], ["C", 0.5, 1.0, 0.1723], ["C", 0.6667, 0.3333, 0.1723], ["C", 0.8333, 0.6667, 0.1723], ["C", 0.8333, 0.1667, 0.1723], ["Si", 1.0, 0.5, 0.2123], ["Si", 0.1667, 0.8333, 0.2123], ["Si", 0.0, 0.0, 0.2123], ["Si", 0.1667, 0.3333, 0.2123], ["Si", 0.3333, 0.6667, 0.2123], ["Si", 0.3333, 0.1667, 0.2123], ["Si", 0.5, 0.5, 0.2123], ["Si", 0.6667, 0.8333, 0.2123], ["Si", 0.5, 1.0, 0.2123], ["Si", 0.6667, 0.3333, 0.2123], ["Si", 0.8333, 0.6667, 0.2123], ["Si", 0.8333, 0.1667, 0.2123], ["C", 0.1667, 0.6667, 0.2256], ["C", 0.3333, 0.0, 0.2256], ["C", 0.1667, 0.1667, 0.2256], ["C", 0.3333, 0.5, 0.2256], ["C", 0.5, 0.8333, 0.2256], ["C", 0.5, 0.3333, 0.2256], ["C", 0.6667, 0.6667, 0.2256], ["C", 0.8333, 0.0, 0.2256], ["C", 0.6667, 0.1667, 0.2256], ["C", 0.8333, 0.5, 0.2256], ["C", 0.0, 0.8333, 0.2256], ["C", 0.0, 0.3333, 0.2256], ["H", 0.1667, 0.6667, 0.2481], ["H", 0.3333, 0.0, 0.2481], ["H", 0.1667, 0.1667, 0.2481], ["H", 0.3333, 0.5, 0.2481], ["H", 0.5, 0.8333, 0.2481], ["H", 0.5, 0.3333, 0.2481], ["H", 0.6667, 0.6667, 0.2481], ["H", 0.8333, 0.0, 0.2481], ["H", 0.6667, 0.1667, 0.2481], ["H", 0.8333, 0.5, 0.2481], ["H", 0.0, 0.8333, 0.2481], ["H", 0.0, 0.3333, 0.2481], ["Ca", 0.2065, 0.4013, 0.8337], ["O", 0.859, 0.6392, 0.7403], ["Ca", 0.1556, 0.6751, 0.9354], ["N", 0.2518, 0.9906, 0.7283], ["Ca", 0.1794, 0.6625, 0.6639], ["O", 0.4137, 0.2966, 0.6583], ["Ca", 0.6136, 0.0279, 0.7606], ["Ca", 0.3705, 0.7248, 0.7789], ["N", 0.1619, 0.9871, 0.798], ["N", 0.5056, 0.0041, 0.9615], ["O", 0.9116, 0.5887, 0.915], ["N", 0.4574, 0.8655, 0.7223], ["Ca", 0.2015, 0.2738, 0.6777], ["O", 0.8433, 0.1686, 0.9663], ["O", 0.3496, 0.5349, 0.7518], ["Al", 0.8196, 0.6762, 0.8986], ["Ca", 0.3402, 0.0216, 0.6461], ["O", 0.6423, 0.5812, 0.9173], ["Ca", 0.8306, 0.5238, 0.6472], ["O", 0.9463, 0.0625, 0.867], ["N", 0.2266, 0.6118, 0.8967], ["Al", 0.7179, 0.5623, 0.7158], ["O", 0.4642, 0.2194, 0.7716], ["O", 0.6113, 0.8431, 0.781], ["O", 0.2376, 0.3508, 0.8796], ["N", 0.489, 0.2601, 0.9156], ["N", 0.7084, 0.4411, 0.6889], ["Al", 0.0124, 0.3685, 0.6277], ["Ca", 0.4409, 0.4619, 0.7893], ["Al", 0.0161, 0.1134, 0.7302], ["O", 0.8622, 0.8433, 0.9174], ["Al", 0.11, 0.4206, 0.8889], ["O", 0.1716, 0.0698, 0.8934], ["N", 0.6544, 0.3434, 0.6163], ["Ca", 0.8722, 0.0264, 0.6465], ["Al", 0.5051, 0.9642, 0.6893], ["O", 0.4856, 0.4945, 0.6118], ["O", 0.0098, 0.0288, 0.6112], ["Al", 0.5609, 0.4164, 0.9384], ["O", 0.6699, 0.9964, 0.67], ["N", 0.0032, 0.2597, 0.9122], ["O", 0.9381, 0.379, 0.6601], ["Al", 0.8148, 0.6406, 0.8251], ["Ca", 0.055, 0.9381, 0.8529], ["O", 0.4126, 0.9602, 0.8002], ["N", 0.6737, 0.8544, 0.6139], ["O", 0.2604, 0.5013, 0.6671], ["O", 0.3543, 0.6876, 0.9637], ["N", 0.6644, 0.5937, 0.8033], ["O", 0.8262, 0.7899, 0.6592], ["O", 0.9829, 0.4785, 0.9634], ["O", 0.1903, 0.8168, 0.843], ["N", 0.8165, 0.6626, 0.9644], ["Al", 0.1515, 0.8081, 0.8059], ["O", 0.3153, 0.2603, 0.8158], ["O", 0.509, 0.1315, 0.6823], ["O", 0.4904, 0.4952, 0.9636], ["O", 0.6676, 0.8319, 0.9681], ["Ca", 0.7545, 0.765, 0.7642], ["N", 0.9608, 0.6405, 0.8061], ["O", 0.3536, 0.6811, 0.6129], ["Al", 0.3461, 0.177, 0.7413], ["Ca", 0.8603, 0.1774, 0.8403], ["Ca", 0.9579, 0.4257, 0.7115], ["Ca", 0.1167, 0.9974, 0.9385], ["Ca", 0.03, 0.8525, 0.6997], ["O", 0.5187, 0.672, 0.652], ["O", 0.3997, 0.8507, 0.6608], ["Al", 0.0862, 0.1744, 0.8899], ["Ca", 0.698, 0.2023, 0.6495], ["Ca", 0.7513, 0.9124, 0.7055], ["N", 0.1783, 0.3711, 0.6158], ["O", 0.7941, 0.6581, 0.6114], ["N", 0.8511, 0.6993, 0.8614], ["N", 0.6657, 0.3483, 0.9617], ["O", 0.1326, 0.8426, 0.6596], ["N", 0.8784, 0.4153, 0.7574], ["O", 0.3385, 0.1706, 0.6099], ["O", 0.9707, 0.9275, 0.7436], ["O", 0.8396, 0.0882, 0.7388], ["O", 0.0048, 0.5188, 0.612], ["Al", 0.2642, 0.8225, 0.7296], ["O", 0.7151, 0.1703, 0.8023], ["Al", 0.1272, 0.9329, 0.7593], ["Ca", 0.3654, 0.7763, 0.8587], ["O", 0.1054, 0.3174, 0.718], ["Al", 0.4829, 0.3312, 0.6246], ["Al", 0.499, 0.1631, 0.9464], ["O", 0.5675, 0.7924, 0.9207], ["Al", 0.5207, 0.8481, 0.9514], ["N", 0.1615, 0.7643, 0.7656], ["Al", 0.1484, 0.1556, 0.7955], ["Al", 0.5625, 0.0557, 0.8248], ["Al", 0.5134, 0.8395, 0.6343], ["Al", 0.9936, 0.2966, 0.9482], ["O", 0.341, 0.1549, 0.9657], ["Ca", 0.6944, 0.3652, 0.7906], ["N", 0.3999, 0.3304, 0.7161], ["N", 0.0294, 0.2084, 0.8098], ["Al", 0.7231, 0.7402, 0.9424], ["O", 0.3763, 0.6261, 0.8212], ["Ca", 0.3986, 0.2371, 0.8719], ["Ca", 0.0187, 0.6078, 0.862], ["N", 0.6103, 0.9638, 0.8521], ["Ca", 0.6203, 0.7791, 0.8243], ["Ca", 0.9317, 0.2569, 0.7744], ["Ca", 0.7461, 0.9727, 0.8933], ["Al", 0.9694, 0.6065, 0.7665], ["Al", 0.5137, 0.3052, 0.6893], ["O", 0.8587, 0.1995, 0.6137], ["Ca", 0.4274, 0.6331, 0.705], ["Al", 0.6835, 0.7145, 0.6346], ["O", 0.158, 0.8413, 0.9642], ["N", 0.186, 0.1946, 0.757], ["Al", 0.8396, 0.5162, 0.9492], ["O", 0.1568, 0.3426, 0.9656], ["O", 0.4969, 0.1774, 0.8335], ["O", 0.9983, 0.0572, 0.6922], ["O", 0.6519, 0.6814, 0.7185], ["Ca", 0.3865, 0.5546, 0.9194], ["Al", 0.2646, 0.3644, 0.737], ["Ca", 0.0079, 0.84, 0.6263], ["Al", 0.3726, 0.119, 0.8039], ["O", 0.0175, 0.403, 0.8572], ["O", 0.1327, 0.6758, 0.7081], ["O", 0.5038, 0.9929, 0.6138], ["Al", 0.3476, 0.5292, 0.6342]]}, "structure_after_r2scan": {"lattice_angstrom": [[9.228, 5.328, 0.0], [-9.228, 5.328, 0.0], [0.0, 0.0, 47.448]], "sites_fractional": [["Si", 0.9996, 0.503, 0.5773], ["Si", 0.1692, 0.8336, 0.5748], ["Si", 0.0016, 0.0087, 0.5775], ["Si", 0.1692, 0.3372, 0.5796], ["Si", 0.3382, 0.6675, 0.578], ["Si", 0.3304, 0.1635, 0.5757], ["Si", 0.4958, 0.4969, 0.576], ["Si", 0.6688, 0.8371, 0.5784], ["Si", 0.5031, 0.9978, 0.5792], ["Si", 0.665, 0.3308, 0.5806], ["Si", 0.8192, 0.6573, 0.5765], ["Si", 0.8351, 0.1687, 0.5779], ["C", 0.1693, 0.6656, 0.5647], ["C", 0.3372, 0.0001, 0.564], ["C", 0.1676, 0.17, 0.5639], ["C", 0.3329, 0.5006, 0.5641], ["C", 0.5008, 0.8338, 0.5644], ["C", 0.5, 0.3323, 0.5642], ["C", 0.6612, 0.6659, 0.5637], ["C", 0.8341, 0.0028, 0.5641], ["C", 0.6668, 0.1663, 0.5657], ["C", 0.8311, 0.4979, 0.5647], ["C", 0.9946, 0.8313, 0.5658], ["C", 0.001, 0.3357, 0.5647], ["Si", 0.1675, 0.6666, 0.5244], ["Si", 0.3342, 0.9995, 0.5242], ["Si", 0.1666, 0.1681, 0.5245], ["Si", 0.3331, 0.4999, 0.5245], ["Si", 0.5004, 0.8335, 0.5248], ["Si", 0.5004, 0.3333, 0.5245], ["Si", 0.6652, 0.6665, 0.5243], ["Si", 0.8333, 0.0008, 0.5246], ["Si", 0.6666, 0.1665, 0.5254], ["Si", 0.8322, 0.4986, 0.5248], ["Si", 0.9991, 0.8328, 0.5248], ["Si", 0.0002, 0.3334, 0.5249], ["C", 0.1667, 0.5, 0.5113], ["C", 0.3333, 0.8333, 0.5113], ["C", 0.1667, 1.0, 0.5113], ["C", 0.3333, 0.3333, 0.5113], ["C", 0.5, 0.6667, 0.5113], ["C", 0.5, 0.1667, 0.5113], ["C", 0.6667, 0.5, 0.5113], ["C", 0.8333, 0.8333, 0.5113], ["C", 0.6667, 1.0, 0.5113], ["C", 0.8333, 0.3333, 0.5113], ["C", 0.0, 0.6667, 0.5113], ["C", 0.0, 0.1667, 0.5113], ["Si", 0.1667, 0.5, 0.4714], ["Si", 0.3333, 0.8333, 0.4714], ["Si", 0.1667, 1.0, 0.4714], ["Si", 0.3333, 0.3333, 0.4714], ["Si", 0.5, 0.6667, 0.4714], ["Si", 0.5, 0.1667, 0.4714], ["Si", 0.6667, 0.5, 0.4714], ["Si", 0.8333, 0.8333, 0.4714], ["Si", 0.6667, 1.0, 0.4714], ["Si", 0.8333, 0.3333, 0.4714], ["Si", 0.0, 0.6667, 0.4714], ["Si", 0.0, 0.1667, 0.4714], ["C", 0.1667, 0.6667, 0.4581], ["C", 0.3333, 0.0, 0.4581], ["C", 0.1667, 0.1667, 0.4581], ["C", 0.3333, 0.5, 0.4581], ["C", 0.5, 0.8333, 0.4581], ["C", 0.5, 0.3333, 0.4581], ["C", 0.6667, 0.6667, 0.4581], ["C", 0.8333, 0.0, 0.4581], ["C", 0.6667, 0.1667, 0.4581], ["C", 0.8333, 0.5, 0.4581], ["C", 0.0, 0.8333, 0.4581], ["C", 0.0, 0.3333, 0.4581], ["Si", 0.1667, 0.6667, 0.4184], ["Si", 0.3333, 0.0, 0.4184], ["Si", 0.1667, 0.1667, 0.4184], ["Si", 0.3333, 0.5, 0.4184], ["Si", 0.5, 0.8333, 0.4184], ["Si", 0.5, 0.3333, 0.4184], ["Si", 0.6667, 0.6667, 0.4184], ["Si", 0.8333, 0.0, 0.4184], ["Si", 0.6667, 0.1667, 0.4184], ["Si", 0.8333, 0.5, 0.4184], ["Si", 0.0, 0.8333, 0.4184], ["Si", 0.0, 0.3333, 0.4184], ["C", 1.0, 0.5, 0.4052], ["C", 0.1667, 0.8333, 0.4052], ["C", 0.0, 0.0, 0.4052], ["C", 0.1667, 0.3333, 0.4052], ["C", 0.3333, 0.6667, 0.4052], ["C", 0.3333, 0.1667, 0.4052], ["C", 0.5, 0.5, 0.4052], ["C", 0.6667, 0.8333, 0.4052], ["C", 0.5, 1.0, 0.4052], ["C", 0.6667, 0.3333, 0.4052], ["C", 0.8333, 0.6667, 0.4052], ["C", 0.8333, 0.1667, 0.4052], ["Si", 1.0, 0.5, 0.3653], ["Si", 0.1667, 0.8333, 0.3653], ["Si", 0.0, 0.0, 0.3653], ["Si", 0.1667, 0.3333, 0.3653], ["Si", 0.3333, 0.6667, 0.3653], ["Si", 0.3333, 0.1667, 0.3653], ["Si", 0.5, 0.5, 0.3653], ["Si", 0.6667, 0.8333, 0.3653], ["Si", 0.5, 1.0, 0.3653], ["Si", 0.6667, 0.3333, 0.3653], ["Si", 0.8333, 0.6667, 0.3653], ["Si", 0.8333, 0.1667, 0.3653], ["C", 0.1667, 0.6667, 0.352], ["C", 0.3333, 0.0, 0.352], ["C", 0.1667, 0.1667, 0.352], ["C", 0.3333, 0.5, 0.352], ["C", 0.5, 0.8333, 0.352], ["C", 0.5, 0.3333, 0.352], ["C", 0.6667, 0.6667, 0.352], ["C", 0.8333, 0.0, 0.352], ["C", 0.6667, 0.1667, 0.352], ["C", 0.8333, 0.5, 0.352], ["C", 0.0, 0.8333, 0.352], ["C", 0.0, 0.3333, 0.352], ["H", 0.1667, 0.6667, 0.3295], ["H", 0.3333, 0.0, 0.3295], ["H", 0.1667, 0.1667, 0.3295], ["H", 0.3333, 0.5, 0.3295], ["H", 0.5, 0.8333, 0.3295], ["H", 0.5, 0.3333, 0.3295], ["H", 0.6667, 0.6667, 0.3295], ["H", 0.8333, 0.0, 0.3295], ["H", 0.6667, 0.1667, 0.3295], ["H", 0.8333, 0.5, 0.3295], ["H", 0.0, 0.8333, 0.3295], ["H", 0.0, 0.3333, 0.3295], ["Si", 0.9981, 0.4986, 1.0], ["Si", 0.168, 0.8369, 0.9976], ["Si", 1.0, 0.9984, 0.0051], ["Si", 0.166, 0.3345, 0.9996], ["Si", 0.3335, 0.6669, 0.9992], ["Si", 0.3396, 0.1649, 0.0015], ["Si", 0.4961, 0.4948, 0.9993], ["Si", 0.6658, 0.8276, 0.0011], ["Si", 0.5011, 0.9992, 0.9987], ["Si", 0.6667, 0.3359, 0.9989], ["Si", 0.8303, 0.6646, 0.9999], ["Si", 0.8327, 0.1674, 1.0], ["C", 0.1665, 0.6673, 0.0116], ["C", 0.3339, 0.9966, 0.0136], ["C", 0.1697, 0.1683, 0.0126], ["C", 0.3322, 0.4998, 0.0124], ["C", 0.5008, 0.8324, 0.0128], ["C", 0.5014, 0.3343, 0.0139], ["C", 0.6633, 0.6627, 0.0136], ["C", 0.8311, 0.9984, 0.0132], ["C", 0.6665, 0.1677, 0.0125], ["C", 0.8336, 0.4996, 0.0135], ["C", 0.0001, 0.8314, 0.0133], ["C", 1.0, 0.3331, 0.0133], ["Si", 0.1668, 0.6672, 0.0522], ["Si", 0.3337, 0.9987, 0.0529], ["Si", 0.1672, 0.1669, 0.0534], ["Si", 0.333, 0.5002, 0.0526], ["Si", 0.4997, 0.8331, 0.0528], ["Si", 0.5011, 0.3338, 0.0531], ["Si", 0.6653, 0.6651, 0.0531], ["Si", 0.8327, 0.9994, 0.0536], ["Si", 0.6664, 0.1674, 0.0525], ["Si", 0.8328, 0.4993, 0.0529], ["Si", 0.0004, 0.8329, 0.0533], ["Si", 0.9999, 0.3339, 0.053], ["C", 0.1667, 0.5, 0.0662], ["C", 0.3333, 0.8333, 0.0662], ["C", 0.1667, 1.0, 0.0662], ["C", 0.3333, 0.3333, 0.0662], ["C", 0.5, 0.6667, 0.0662], ["C", 0.5, 0.1667, 0.0662], ["C", 0.6667, 0.5, 0.0662], ["C", 0.8333, 0.8333, 0.0662], ["C", 0.6667, 1.0, 0.0662], ["C", 0.8333, 0.3333, 0.0662], ["C", 0.0, 0.6667, 0.0662], ["C", 0.0, 0.1667, 0.0662], ["Si", 0.1667, 0.5, 0.1061], ["Si", 0.3333, 0.8333, 0.1061], ["Si", 0.1667, 1.0, 0.1061], ["Si", 0.3333, 0.3333, 0.1061], ["Si", 0.5, 0.6667, 0.1061], ["Si", 0.5, 0.1667, 0.1061], ["Si", 0.6667, 0.5, 0.1061], ["Si", 0.8333, 0.8333, 0.1061], ["Si", 0.6667, 1.0, 0.1061], ["Si", 0.8333, 0.3333, 0.1061], ["Si", 0.0, 0.6667, 0.1061], ["Si", 0.0, 0.1667, 0.1061], ["C", 0.1667, 0.6667, 0.1194], ["C", 0.3333, 0.0, 0.1194], ["C", 0.1667, 0.1667, 0.1194], ["C", 0.3333, 0.5, 0.1194], ["C", 0.5, 0.8333, 0.1194], ["C", 0.5, 0.3333, 0.1194], ["C", 0.6667, 0.6667, 0.1194], ["C", 0.8333, 0.0, 0.1194], ["C", 0.6667, 0.1667, 0.1194], ["C", 0.8333, 0.5, 0.1194], ["C", 0.0, 0.8333, 0.1194], ["C", 0.0, 0.3333, 0.1194], ["Si", 0.1667, 0.6667, 0.1592], ["Si", 0.3333, 0.0, 0.1592], ["Si", 0.1667, 0.1667, 0.1592], ["Si", 0.3333, 0.5, 0.1592], ["Si", 0.5, 0.8333, 0.1592], ["Si", 0.5, 0.3333, 0.1592], ["Si", 0.6667, 0.6667, 0.1592], ["Si", 0.8333, 0.0, 0.1592], ["Si", 0.6667, 0.1667, 0.1592], ["Si", 0.8333, 0.5, 0.1592], ["Si", 0.0, 0.8333, 0.1592], ["Si", 0.0, 0.3333, 0.1592], ["C", 1.0, 0.5, 0.1723], ["C", 0.1667, 0.8333, 0.1723], ["C", 0.0, 0.0, 0.1723], ["C", 0.1667, 0.3333, 0.1723], ["C", 0.3333, 0.6667, 0.1723], ["C", 0.3333, 0.1667, 0.1723], ["C", 0.5, 0.5, 0.1723], ["C", 0.6667, 0.8333, 0.1723], ["C", 0.5, 1.0, 0.1723], ["C", 0.6667, 0.3333, 0.1723], ["C", 0.8333, 0.6667, 0.1723], ["C", 0.8333, 0.1667, 0.1723], ["Si", 1.0, 0.5, 0.2123], ["Si", 0.1667, 0.8333, 0.2123], ["Si", 0.0, 0.0, 0.2123], ["Si", 0.1667, 0.3333, 0.2123], ["Si", 0.3333, 0.6667, 0.2123], ["Si", 0.3333, 0.1667, 0.2123], ["Si", 0.5, 0.5, 0.2123], ["Si", 0.6667, 0.8333, 0.2123], ["Si", 0.5, 1.0, 0.2123], ["Si", 0.6667, 0.3333, 0.2123], ["Si", 0.8333, 0.6667, 0.2123], ["Si", 0.8333, 0.1667, 0.2123], ["C", 0.1667, 0.6667, 0.2256], ["C", 0.3333, 0.0, 0.2256], ["C", 0.1667, 0.1667, 0.2256], ["C", 0.3333, 0.5, 0.2256], ["C", 0.5, 0.8333, 0.2256], ["C", 0.5, 0.3333, 0.2256], ["C", 0.6667, 0.6667, 0.2256], ["C", 0.8333, 0.0, 0.2256], ["C", 0.6667, 0.1667, 0.2256], ["C", 0.8333, 0.5, 0.2256], ["C", 0.0, 0.8333, 0.2256], ["C", 0.0, 0.3333, 0.2256], ["H", 0.1667, 0.6667, 0.2481], ["H", 0.3333, 0.0, 0.2481], ["H", 0.1667, 0.1667, 0.2481], ["H", 0.3333, 0.5, 0.2481], ["H", 0.5, 0.8333, 0.2481], ["H", 0.5, 0.3333, 0.2481], ["H", 0.6667, 0.6667, 0.2481], ["H", 0.8333, 0.0, 0.2481], ["H", 0.6667, 0.1667, 0.2481], ["H", 0.8333, 0.5, 0.2481], ["H", 0.0, 0.8333, 0.2481], ["H", 0.0, 0.3333, 0.2481], ["Ca", 0.182, 0.3487, 0.8315], ["O", 0.825, 0.5655, 0.7456], ["Ca", 0.1404, 0.6652, 0.9333], ["N", 0.2444, 0.9431, 0.7288], ["Ca", 0.1756, 0.6356, 0.6616], ["O", 0.4109, 0.2718, 0.6586], ["Ca", 0.6046, 0.9673, 0.7587], ["Ca", 0.3541, 0.6686, 0.7798], ["N", 0.1406, 0.9288, 0.7974], ["N", 0.5085, 0.9967, 0.9624], ["O", 0.8934, 0.5638, 0.9146], ["N", 0.445, 0.8168, 0.7207], ["Ca", 0.1941, 0.2448, 0.6768], ["O", 0.845, 0.1659, 0.966], ["O", 0.3318, 0.4828, 0.7529], ["Al", 0.7972, 0.6419, 0.8966], ["Ca", 0.3354, 0.9991, 0.6448], ["O", 0.6247, 0.5545, 0.9186], ["Ca", 0.8263, 0.5071, 0.6473], ["O", 0.9288, 0.0063, 0.8626], ["N", 0.1925, 0.5494, 0.8994], ["Al", 0.7079, 0.5145, 0.717], ["O", 0.4428, 0.1719, 0.7722], ["O", 0.5933, 0.7863, 0.7818], ["O", 0.2167, 0.2926, 0.8755], ["N", 0.4598, 0.2252, 0.9173], ["N", 0.701, 0.4023, 0.6885], ["Al", 0.0062, 0.3518, 0.6265], ["Ca", 0.4257, 0.4008, 0.7883], ["Al", 0.003, 0.0584, 0.7292], ["O", 0.8302, 0.8083, 0.9134], ["Al", 0.0974, 0.3618, 0.8885], ["O", 0.1664, 0.0192, 0.8881], ["N", 0.6515, 0.3296, 0.6165], ["Ca", 0.8662, 0.0138, 0.645], ["Al", 0.4939, 0.9292, 0.6891], ["O", 0.4823, 0.4802, 0.6121], ["O", 0.0104, 0.0203, 0.6114], ["Al", 0.5398, 0.391, 0.9391], ["O", 0.6585, 0.9668, 0.6684], ["N", 0.9985, 0.1899, 0.9113], ["O", 0.935, 0.3548, 0.6594], ["Al", 0.8011, 0.5839, 0.8235], ["Ca", 0.0399, 0.8793, 0.8497], ["O", 0.3815, 0.8982, 0.8004], ["N", 0.673, 0.8409, 0.6139], ["O", 0.2602, 0.4757, 0.6677], ["O", 0.3474, 0.6802, 0.9641], ["N", 0.6491, 0.5367, 0.8022], ["O", 0.819, 0.7687, 0.6591], ["O", 0.9841, 0.4926, 0.9649], ["O", 0.1756, 0.7584, 0.8437], ["N", 0.8203, 0.6563, 0.965], ["Al", 0.1477, 0.756, 0.8059], ["O", 0.2888, 0.2011, 0.8159], ["O", 0.4976, 0.0973, 0.683], ["O", 0.4837, 0.482, 0.9646], ["O", 0.6586, 0.8157, 0.9655], ["Ca", 0.7423, 0.7203, 0.7637], ["N", 0.9523, 0.5797, 0.8071], ["O", 0.3542, 0.6686, 0.6131], ["Al", 0.3304, 0.1284, 0.741], ["Ca", 0.8362, 0.1203, 0.8375], ["Ca", 0.9564, 0.3919, 0.7087], ["Ca", 0.2023, 0.0409, 0.9339], ["Ca", 0.0353, 0.822, 0.6975], ["O", 0.5174, 0.656, 0.6524], ["O", 0.39, 0.8283, 0.6597], ["Al", 0.07, 0.1133, 0.8849], ["Ca", 0.6898, 0.1841, 0.65], ["Ca", 0.7445, 0.8597, 0.7002], ["N", 0.1753, 0.3608, 0.6156], ["O", 0.7893, 0.6428, 0.6111], ["N", 0.8282, 0.6467, 0.8596], ["N", 0.6629, 0.3415, 0.9617], ["O", 0.1256, 0.8123, 0.6565], ["N", 0.866, 0.3626, 0.7547], ["O", 0.3345, 0.1583, 0.6099], ["O", 0.9604, 0.869, 0.7414], ["O", 0.8249, 0.0258, 0.7379], ["O", 0.0006, 0.5067, 0.6123], ["Al", 0.2529, 0.7738, 0.7287], ["O", 0.691, 0.1124, 0.7997], ["Al", 0.1132, 0.8729, 0.7586], ["Ca", 0.3526, 0.7239, 0.8615], ["O", 0.0893, 0.2732, 0.718], ["Al", 0.4797, 0.3156, 0.6249], ["Al", 0.5135, 0.1565, 0.9476], ["O", 0.5223, 0.7815, 0.9167], ["Al", 0.5105, 0.8382, 0.9499], ["N", 0.1474, 0.7073, 0.7649], ["Al", 0.1286, 0.0974, 0.794], ["Al", 0.5396, 0.9971, 0.8232], ["Al", 0.5157, 0.8272, 0.6351], ["Al", 0.9968, 0.2451, 0.9456], ["O", 0.361, 0.1639, 0.9679], ["Ca", 0.6767, 0.312, 0.7881], ["N", 0.3873, 0.2867, 0.7167], ["N", 0.0055, 0.151, 0.8065], ["Al", 0.7244, 0.7179, 0.9428], ["O", 0.3578, 0.5724, 0.8228], ["Ca", 0.3875, 0.2003, 0.8694], ["Ca", 0.9961, 0.5485, 0.8625], ["N", 0.5931, 0.9111, 0.8502], ["Ca", 0.6023, 0.717, 0.825], ["Ca", 0.9215, 0.2094, 0.7711], ["Ca", 0.7288, 0.9309, 0.8911], ["Al", 0.9579, 0.5514, 0.768], ["Al", 0.5042, 0.2692, 0.6897], ["O", 0.8528, 0.1854, 0.613], ["Ca", 0.421, 0.5883, 0.7058], ["Al", 0.6786, 0.6971, 0.6339], ["O", 0.1649, 0.8473, 0.9636], ["N", 0.1665, 0.1429, 0.756], ["Al", 0.8356, 0.5066, 0.9496], ["O", 0.1572, 0.331, 0.9649], ["O", 0.4783, 0.1223, 0.8326], ["O", 0.9975, 0.0209, 0.691], ["O", 0.6473, 0.6378, 0.7183], ["Ca", 0.3688, 0.54, 0.9253], ["Al", 0.2475, 0.3155, 0.7368], ["Ca", 0.9998, 0.8255, 0.6254], ["Al", 0.3512, 0.0645, 0.8038], ["O", 0.9936, 0.3396, 0.858], ["O", 0.1155, 0.6409, 0.7058], ["O", 0.5034, 0.9821, 0.6139], ["Al", 0.3461, 0.5135, 0.6343]]}, "definitions": "The barrier for holes is the channel's valence edge less the insulator's, and that for electrons is the insulator's conduction edge less the channel's. By our own rule, the glass's valence edge passes over one filled level for every 20 anions, which in oxides usually puts it 0.2 to 0.7 eV under the highest, and with nitrogen can put it further. Its conduction edge passes over up to as many empty levels that are spread over fewer than ten atoms.", "run_times": ["r²SCAN and HSE06 on the channel's crystal (8 atoms): 8 s on 16 vCPUs (Intel Xeon).", "melt, quench and vibrations of the glass with PET-MAD, 6 runs (121 atoms): 930 to 2,177 s each on 4 vCPUs (AMD EPYC, Intel Xeon).", "r²SCAN relaxation of the glass in the DFT code, 6 runs (121 atoms): 100 to 358 s each on 16 vCPUs (AMD EPYC, Intel Xeon).", "levels of the glass in the DFT code, once with HSE06 and twice with dielectric-dependent PBE0, 6 runs (121 atoms): 218 to 533 s each on 16 vCPUs (AMD EPYC, Intel Xeon).", "melt and quench of the insulator on the channel with PET-MAD, 10 runs (295 atoms): 823 to 1,951 s each on 16 vCPUs (AMD EPYC, Intel Xeon).", "r²SCAN relaxation of the stack in the DFT code, 10 runs (391 atoms): 175 to 945 s each on 16 vCPUs (AMD EPYC, Intel Xeon)."]}